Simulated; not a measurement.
{"formula": "W3B", "space_group": "Cmcm", "property": "electric field gradients and quadrupole couplings", "method": {"name": "r²SCAN", "program": "dft", "known_error": "In our tests on 74 crystals, 83 quadrupole couplings of various elements lay typically 10% from the measured ones, and within 25% four times in five, though small ones can be far off."}, "notes": ["The gradients are for atoms at rest. Vzz is the tensor's principal value of largest size. A coupling is the size of eQVzz/h, for the isotope's tabulated quadrupole moment Q (Stone, IAEA, INDC(NDS)-0833, 2021). A site's number counts its element's sites in the structure's order.", "Spin–orbit coupling is left out, which can move the gradients at and beside W. In our tests it moved some heavy elements' by next to nothing, and Bi's in Bi₂Se₃ by over half.", "We haven't compared a gradient at W1 and W2 with measurement, so the known error doesn't cover it."], "caution": "Some of these results are doubtful; see the notes after them.", "values": {"sites": {"W1": {"Vzz_1e21_V_per_m2": 5.56, "asymmetry": 0.46}, "W2": {"Vzz_1e21_V_per_m2": 8.49, "asymmetry": 0.43}, "B": {"Vzz_1e21_V_per_m2": 0.39, "asymmetry": 0.41, "Vzz_axis": "along b", "isotope": "11B", "quadrupole_coupling_size_MHz": 0.385, "highest_NQR_line_MHz": 0.197}}}, "structure": {"cell": {"a": 3.122, "b": 9.219, "c": 7.377}, "sites": [["W", "4c", 0, 0.0607, 0.25], ["W", "8f", 0, 0.356, 0.0573], ["B", "4c", 0, 0.7559, 0.25]], "relaxed_in": "r²SCAN", "starting_structure": "a calculated one from the Alexandria database"}, "ground_state": {"method": "r²SCAN", "program": "dft", "energy_above_hull_meV_per_atom": 77, "magnetic_order": "none"}, "notes_on_the_results": {"notes": ["By Löwdin's projections, B's p orbital along the axis of Vzz holds 0.93 electrons, and the two across it 0.95 each on average. These counts move charge from anions to cations, so they compare only between sites with like neighbours, and to about 0.03 electron. In our tests an imbalance of under 0.2 electron followed the gradient poorly.", "At W1 and W2, a coarser mesh of k-points may change the gradient by up to a quarter, or by 0.04 × 10²¹ V/m² where it is small."]}, "run_times": {"this_property": ["r²SCAN single point with electric field gradients, 2 runs (8 atoms): 11 s (1,800 k-points) and 18 s (3,888 k-points) on 16 vCPUs (AMD EPYC).", "r²SCAN single point (8 atoms, 800 k-points): 22 s on 4 vCPUs (AMD EPYC).", "Together these used 9.2 vCPU-minutes."]}}